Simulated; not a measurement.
{"formula": "K2NaLiTe2", "space_group": "Ibam", "property": "refractive index and optical absorption", "method": {"name": "r²SCAN+rVV10 by independent particles, moved to HSE06's gap, without excitons, local fields, phonons or spin–orbit coupling", "program": "dft", "known_error": "In our tests on 54 crystals with direct gaps over 1.2 eV, it missed the refractive index measured below the gap by 3% on average, while Abbe numbers were about a quarter too high, and absorption near the edge was often only half the measured."}, "notes": ["If p, d or f levels of Te form a band edge, spin–orbit coupling mixes them, which can shrink the spread between polarisations.", "The onsets share the error of HSE06's gap. In our tests on 150 semiconductors to which it gave 1 to 4 eV, HSE06 missed the measured gap by 0.3 eV on average, and was up to about 1 eV too narrow in ionic ones.", "The remaining notes are on the crystal's structure and ground state.", "The gap in r²SCAN+rVV10 is typically 20 to 30% too narrow, by our tests.", "With spin–orbit coupling a gap in r²SCAN+rVV10 is usually too narrow, so it needn't be nearer the real one than the gap without."], "caution": "Some of these results are doubtful; see the notes after them.", "structure": {"cell": {"a": 6.986, "b": 15.762, "c": 6.945}, "sites": [["K", "8j", 0.2474, 0.1707, 0], ["Na", "4a", 0, 0, 0.25], ["Li", "4b", 0.5, 0, 0.25], ["Te", "8j", 0.231, 0.3938, 0]], "relaxed_in": "r²SCAN+rVV10", "starting_structure": "a calculated one from the Alexandria database"}, "values": {"refractive_index_at_long_wavelengths": 2.07, "electronic_permittivity": 4.28, "refractive_index_at_589_nm": 2.2, "refractive_index_at_589_nm_by_polarisation": {"along a": 2.19, "along b": 2.21, "along c": 2.19}, "birefringence_at_long_wavelengths": 0.017, "birefringence_at_589_nm": 0.021, "abbe_number": 11, "onset_of_direct_absorption_at_1_per_μm_eV": 3.14, "onset_above_band_gap_eV": 0.04, "onset_of_direct_absorption_at_10_per_μm_eV": 3.99, "direct_absorption_at_589_nm_per_μm": 0, "efficiency_of_an_ideal_solar_cell_0.5_μm_thick_by_direct_absorption_percent": 3.1}, "ground_state": {"method": "r²SCAN+rVV10", "program": "dft", "energy_above_hull_meV_per_atom": 16, "magnetic_order": "none"}, "notes_on_the_results": {"notes": ["Every transition is moved up by 0.26 eV, which makes the least direct gap 3.09 eV, as in HSE06. That is also its band gap.", "The transition across r²SCAN+rVV10's least direct gap, at Γ, is allowed: its Kane energy 2|p|²/m is 5.40 eV, as a mean over polarisations (8.2 along a, 0.00 along b and 8.0 along c). That is summed over the 2 transitions within about 0.03 eV of the lowest.", "Some polarisation reaches 1 per μm at 3.11 eV, and at 3.32 eV all of them do, a spread of 0.21 eV. By axis, it is first reached at 3.12 eV along a, 3.32 eV along b and 3.11 eV along c.", "Up to 10 eV, the mean ε₂, smoothed by 0.1 eV, has a peak of 11 at 5.0 eV.", "Sunlight (AM1.5G) offers 1.4 mA/cm² above the band gap of 3.09 eV, of which a film 500 nm thick on a mirror, with no reflection at its front, absorbs 1.2. With only the radiative loss of a perfect absorber with that gap, a film's efficiency would be 3.1%.", "Spin–orbit coupling, which is left out, narrows the least direct gap by 0.26 eV, and may move the onsets by as much."]}, "run_times": {"this_property": ["HSE06 single point with band energies (12 atoms, 32 k-points, bands at 4 k-points): 24 s on 16 vCPUs (Intel Xeon).", "r²SCAN+rVV10 single point with independent-particle optics (12 atoms, 48 k-points, 129 bands, k·p interpolation between the k-points): 2.0 min on 4 vCPUs (Intel Xeon).", "r²SCAN+rVV10 single point with independent-particle optics (12 atoms, 48 k-points, 1 k-point for the optics, 28 empty bands): 62 s on 4 vCPUs (Intel Xeon).", "Together these used 19 vCPU-minutes."]}}